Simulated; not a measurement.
{"formula": "C8H6O5Zn", "space_group": "C2/c", "property": "infrared spectrum", "method": {"name": "r²SCAN+rVV10, from the harmonic vibrations at Γ and the Born charges, with the response to a field in r²SCAN", "program": "dft", "known_error": "In our tests of r²SCAN on 200 measured infrared and Raman lines of 41 crystals, half of the frequencies were within 1.6% and nine in ten within 7%, soft ones worst, but no intensity was compared with a measurement."}, "notes": ["By symmetry, the optical modes are 29Ag + 31Bg, seen in Raman spectra alone; and 28Au + 29Bu, seen in infrared spectra alone.", "Only a few kinds of bond are examined in naming a mode's motion, so it may also stretch others.", "The lines are at their harmonic, transverse frequencies. Stability away from Γ wasn't calculated. Intensities are areas, averaged over directions and for a mole of the formula as it's written. A relative one has the largest as 100, and is null where symmetry forbids the line. Brackets give the direction of the field that is absorbed. Only the main shares of the kinetic energy are given.", "Harmonic stretches of bonds to H lie several per cent above the real ones.", "The remaining notes are on the crystal's structure and ground state.", "The gap in r²SCAN+rVV10 is typically 20 to 30% too narrow, by our tests."], "caution": "Some of these results are doubtful; see the notes after them.", "structure": {"cell": {"a": 17.934, "b": 6.446, "c": 6.862, "beta": 92.5}, "sites": [["Zn", "4e", 0, 0.1897, 0.25], ["H", "8f", 0.0231, 0.4095, 0.848], ["H", "8f", 0.1392, 0.4626, 0.0701], ["H", "8f", 0.233, 0.1046, 0.3661], ["C", "8f", 0.1024, 0.0851, 0.9257], ["C", "8f", 0.1787, 0.1708, 0.9632], ["C", "8f", 0.1879, 0.3709, 0.0388], ["C", "8f", 0.2411, 0.0503, 0.9245], ["O", "4e", 0, 0.4959, 0.25], ["O", "8f", 0.0459, 0.193, 0.9653], ["O", "8f", 0.0972, 0.0947, 0.3525]], "relaxed_in": "r²SCAN+rVV10", "starting_structure": "a measured one from the Crystallography Open Database"}, "values": {"infrared_active_lines": 57, "strongest_line_cm-1": 3294, "its_intensity_km_per_mol": 2226, "total_intensity_km_per_mol": 10972, "highest_polar_longitudinal_frequency_cm-1": 3360, "lines": [{"frequency_cm-1": 21, "symmetry": "Bg", "relative_intensity": null, "raman_active": true, "kinetic_energy": "O 79%"}, {"frequency_cm-1": 58, "symmetry": "Bu (⊥ b)", "relative_intensity": 0, "raman_active": false, "kinetic_energy": "O 68%, C 27%"}, {"frequency_cm-1": 82, "symmetry": "Bu (⊥ b)", "relative_intensity": 0, "raman_active": false, "kinetic_energy": "C 47%, O 28%, Zn 21%"}, {"frequency_cm-1": 95, "symmetry": "Au (∥ b)", "relative_intensity": 0, "raman_active": false, "kinetic_energy": "C 61%, O 26%", "motion": "shifts C₈H₄O₄ groups"}, {"frequency_cm-1": 101, "symmetry": "Bg", "relative_intensity": null, "raman_active": true, "kinetic_energy": "O 73%, Zn 21%"}, {"frequency_cm-1": 102, "symmetry": "Ag", "relative_intensity": null, "raman_active": true, "kinetic_energy": "C 40%, O 36%, Zn 18%", "motion": "turns C₈H₄O₄ groups"}, {"frequency_cm-1": 108, "symmetry": "Ag", "relative_intensity": null, "raman_active": true, "kinetic_energy": "C 64%, H 15%"}, {"frequency_cm-1": 114, "symmetry": "Bg", "relative_intensity": null, "raman_active": true, "kinetic_energy": "O 51%, C 27%"}, {"frequency_cm-1": 117, "symmetry": "Bu (⊥ b)", "relative_intensity": 0, "raman_active": false, "kinetic_energy": "C 49%, O 41%"}, {"frequency_cm-1": 123, "symmetry": "Au (∥ b)", "relative_intensity": 0, "raman_active": false, "kinetic_energy": "C 76%", "motion": "shifts C₈H₄O₄ groups"}, {"frequency_cm-1": 133, "symmetry": "Ag", "relative_intensity": null, "raman_active": true, "kinetic_energy": "Zn 43%, O 39%, C 15%"}, {"frequency_cm-1": 136, "symmetry": "Bg", "relative_intensity": null, "raman_active": true, "kinetic_energy": "Zn 59%, C 26%"}, {"frequency_cm-1": 146, "symmetry": "Bg", "relative_intensity": null, "raman_active": true, "kinetic_energy": "C 44%, O 31%"}, {"frequency_cm-1": 152, "symmetry": "Ag", "relative_intensity": null, "raman_active": true, "kinetic_energy": "O 50%, C 32%, Zn 15%", "motion": "turns C₈H₄O₄ groups"}, {"frequency_cm-1": 155, "symmetry": "Au (∥ b)", "relative_intensity": 0, "raman_active": false, "kinetic_energy": "O 65%, C 18%", "motion": "bends C₈H₄O₄ groups"}, {"frequency_cm-1": 158, "symmetry": "Bu (⊥ b)", "relative_intensity": 7, "raman_active": false, "kinetic_energy": "O 42%, Zn 39%, C 18%"}, {"frequency_cm-1": 168, "symmetry": "Bu (⊥ b)", "relative_intensity": 1, "raman_active": false, "kinetic_energy": "O 59%, Zn 26%"}, {"frequency_cm-1": 182, "symmetry": "Au (∥ b)", "relative_intensity": 5, "raman_active": false, "kinetic_energy": "O 54%, Zn 29%, C 16%"}, {"frequency_cm-1": 193, "symmetry": "Bg", "relative_intensity": null, "raman_active": true, "kinetic_energy": "Zn 47%, O 34%, C 17%"}, {"frequency_cm-1": 201, "symmetry": "Bu (⊥ b)", "relative_intensity": 0, "raman_active": false, "kinetic_energy": "O 84%"}, {"frequency_cm-1": 218, "symmetry": "Bg", "relative_intensity": null, "raman_active": true, "kinetic_energy": "O 63%, C 25%", "motion": "turns C₈H₄O₄ groups"}, {"frequency_cm-1": 234, "symmetry": "Ag", "relative_intensity": null, "raman_active": true, "kinetic_energy": "O 76%, C 20%", "motion": "bends C₈H₄O₄ groups"}, {"frequency_cm-1": 239, "symmetry": "Bg", "relative_intensity": null, "raman_active": true, "kinetic_energy": "O 45%, C 44%"}, {"frequency_cm-1": 245, "symmetry": "Au (∥ b)", "relative_intensity": 0, "raman_active": false, "kinetic_energy": "O 58%, C 38%", "motion": "bends C₈H₄O₄ groups"}, {"frequency_cm-1": 278, "symmetry": "Ag", "relative_intensity": null, "raman_active": true, "kinetic_energy": "O 48%, C 45%", "motion": "bends C₈H₄O₄ groups"}, {"frequency_cm-1": 284, "symmetry": "Au (∥ b)", "relative_intensity": 3, "raman_active": false, "kinetic_energy": "O 70%, C 27%", "motion": "bends C₈H₄O₄ groups"}, {"frequency_cm-1": 285, "symmetry": "Bg", "relative_intensity": null, "raman_active": true, "kinetic_energy": "O 61%, C 32%", "motion": "bends C₈H₄O₄ groups"}, {"frequency_cm-1": 294, "symmetry": "Bu (⊥ b)", "relative_intensity": 1, "raman_active": false, "kinetic_energy": "O 87%", "motion": "bends C₈H₄O₄ groups"}, {"frequency_cm-1": 298, "symmetry": "Ag", "relative_intensity": null, "raman_active": true, "kinetic_energy": "O 55%, C 38%", "motion": "bends C₈H₄O₄ groups"}, {"frequency_cm-1": 315, "symmetry": "Bu (⊥ b)", "relative_intensity": 5, "raman_active": false, "kinetic_energy": "Zn 37%, C 36%, O 25%"}, {"frequency_cm-1": 331, "symmetry": "Bg", "relative_intensity": null, "raman_active": true, "kinetic_energy": "O 63%, C 33%", "motion": "bends C₈H₄O₄ groups"}, {"frequency_cm-1": 416, "symmetry": "Bu (⊥ b)", "relative_intensity": 0, "raman_active": false, "kinetic_energy": "C 71%, H 29%", "motion": "bends C₈H₄O₄ groups"}, {"frequency_cm-1": 420, "symmetry": "Au (∥ b)", "relative_intensity": 0, "raman_active": false, "kinetic_energy": "C 71%, H 29%", "motion": "bends C₈H₄O₄ groups"}, {"frequency_cm-1": 421, "symmetry": "Ag", "relative_intensity": null, "raman_active": true, "kinetic_energy": "O 56%, C 38%", "motion": "bends C₈H₄O₄ groups"}, {"frequency_cm-1": 439, "symmetry": "Bg", "relative_intensity": null, "raman_active": true, "kinetic_energy": "O 45%, C 38%", "motion": "bends C₈H₄O₄ groups"}, {"frequency_cm-1": 466, "symmetry": "Au (∥ b)", "relative_intensity": 0, "raman_active": false, "kinetic_energy": "C 48%, O 32%, H 15%", "motion": "bends C₈H₄O₄ groups"}, {"frequency_cm-1": 469, "symmetry": "Bu (⊥ b)", "relative_intensity": 0, "raman_active": false, "kinetic_energy": "C 73%, H 18%", "motion": "bends C₈H₄O₄ groups"}, {"frequency_cm-1": 479, "symmetry": "Au (∥ b)", "relative_intensity": 0, "raman_active": false, "kinetic_energy": "O 47%, C 33%, H 16%"}, {"frequency_cm-1": 500, "symmetry": "Bu (⊥ b)", "relative_intensity": 2, "raman_active": false, "kinetic_energy": "O 52%, C 43%", "motion": "bends C₈H₄O₄ groups"}, {"frequency_cm-1": 500, "symmetry": "Au (∥ b)", "relative_intensity": 0, "raman_active": false, "kinetic_energy": "O 60%, C 34%", "motion": "bends C₈H₄O₄ groups"}, {"frequency_cm-1": 507, "symmetry": "Ag", "relative_intensity": null, "raman_active": true, "kinetic_energy": "O 80%", "motion": "shifts H₂O groups"}, {"frequency_cm-1": 577, "symmetry": "Ag", "relative_intensity": null, "raman_active": true, "kinetic_energy": "O 55%, C 35%", "motion": "bends C₈H₄O₄ groups"}, {"frequency_cm-1": 589, "symmetry": "Bg", "relative_intensity": null, "raman_active": true, "kinetic_energy": "O 53%, C 33%", "motion": "bends C₈H₄O₄ groups"}, {"frequency_cm-1": 593, "symmetry": "Au (∥ b)", "relative_intensity": 1, "raman_active": false, "kinetic_energy": "O 67%, C 28%", "motion": "bends C₈H₄O₄ groups"}, {"frequency_cm-1": 603, "symmetry": "Bu (⊥ b)", "relative_intensity": 3, "raman_active": false, "kinetic_energy": "O 63%, C 23%", "motion": "bends C₈H₄O₄ groups"}, {"frequency_cm-1": 631, "symmetry": "Bu (⊥ b)", "relative_intensity": 6, "raman_active": false, "kinetic_energy": "H 88%", "motion": "turns H₂O groups"}, {"frequency_cm-1": 641, "symmetry": "Bg", "relative_intensity": null, "raman_active": true, "kinetic_energy": "C 79%, H 20%", "motion": "bends C₈H₄O₄ groups"}, {"frequency_cm-1": 643, "symmetry": "Au (∥ b)", "relative_intensity": 0, "raman_active": false, "kinetic_energy": "H 87%", "motion": "turns H₂O groups"}, {"frequency_cm-1": 644, "symmetry": "Ag", "relative_intensity": null, "raman_active": true, "kinetic_energy": "C 93%", "motion": "bends C₈H₄O₄ groups"}, {"frequency_cm-1": 654, "symmetry": "Bg", "relative_intensity": null, "raman_active": true, "kinetic_energy": "H 76%, C 16%", "motion": "turns H₂O groups"}, {"frequency_cm-1": 699, "symmetry": "Ag", "relative_intensity": null, "raman_active": true, "kinetic_energy": "C 71%, H 24%", "motion": "bends C₈H₄O₄ groups"}, {"frequency_cm-1": 706, "symmetry": "Bg", "relative_intensity": null, "raman_active": true, "kinetic_energy": "C 80%", "motion": "bends C₈H₄O₄ groups"}, {"frequency_cm-1": 720, "symmetry": "Bg", "relative_intensity": null, "raman_active": true, "kinetic_energy": "C 55%, O 39%", "motion": "bends C₈H₄O₄ groups"}, {"frequency_cm-1": 723, "symmetry": "Ag", "relative_intensity": null, "raman_active": true, "kinetic_energy": "C 48%, O 30%, H 22%", "motion": "bends C₈H₄O₄ groups"}, {"frequency_cm-1": 734, "symmetry": "Ag", "relative_intensity": null, "raman_active": true, "kinetic_energy": "H 64%, C 24%", "motion": "turns H₂O groups"}, {"frequency_cm-1": 739, "symmetry": "Bu (⊥ b)", "relative_intensity": 7, "raman_active": false, "kinetic_energy": "H 53%, C 39%", "motion": "bends C₈H₄O₄ groups"}, {"frequency_cm-1": 770, "symmetry": "Au (∥ b)", "relative_intensity": 1, "raman_active": false, "kinetic_energy": "C 48%, H 39%", "motion": "bends C₈H₄O₄ groups"}, {"frequency_cm-1": 782, "symmetry": "Bu (⊥ b)", "relative_intensity": 16, "raman_active": false, "kinetic_energy": "H 77%, C 16%", "motion": "turns H₂O groups"}, {"frequency_cm-1": 797, "symmetry": "Bg", "relative_intensity": null, "raman_active": true, "kinetic_energy": "H 77%, C 20%", "motion": "turns H₂O groups"}, {"frequency_cm-1": 832, "symmetry": "Au (∥ b)", "relative_intensity": 0, "raman_active": false, "kinetic_energy": "O 61%, C 36%", "motion": "bends C₈H₄O₄ groups"}, {"frequency_cm-1": 832, "symmetry": "Bu (⊥ b)", "relative_intensity": 4, "raman_active": false, "kinetic_energy": "O 60%, C 37%", "motion": "bends C₈H₄O₄ groups"}, {"frequency_cm-1": 833, "symmetry": "Ag", "relative_intensity": null, "raman_active": true, "kinetic_energy": "C 80%", "motion": "bends C₈H₄O₄ groups"}, {"frequency_cm-1": 848, "symmetry": "Bg", "relative_intensity": null, "raman_active": true, "kinetic_energy": "C 65%, H 25%", "motion": "bends C₈H₄O₄ groups"}, {"frequency_cm-1": 869, "symmetry": "Ag", "relative_intensity": null, "raman_active": true, "kinetic_energy": "H 43%, C 36%, O 21%", "motion": "bends C₈H₄O₄ groups"}, {"frequency_cm-1": 871, "symmetry": "Bg", "relative_intensity": null, "raman_active": true, "kinetic_energy": "C 55%, O 41%", "motion": "stretches C–C symmetrically"}, {"frequency_cm-1": 875, "symmetry": "Ag", "relative_intensity": null, "raman_active": true, "kinetic_energy": "H 39%, C 38%, O 23%"}, {"frequency_cm-1": 882, "symmetry": "Bg", "relative_intensity": null, "raman_active": true, "kinetic_energy": "H 80%, C 20%", "motion": "bends C₈H₄O₄ groups"}, {"frequency_cm-1": 902, "symmetry": "Bu (⊥ b)", "relative_intensity": 0, "raman_active": false, "kinetic_energy": "C 57%, H 40%", "motion": "bends C₈H₄O₄ groups"}, {"frequency_cm-1": 904, "symmetry": "Au (∥ b)", "relative_intensity": 0, "raman_active": false, "kinetic_energy": "C 57%, H 39%", "motion": "bends C₈H₄O₄ groups"}, {"frequency_cm-1": 1007, "symmetry": "Bu (⊥ b)", "relative_intensity": 0, "raman_active": false, "kinetic_energy": "H 71%, C 29%", "motion": "bends C₈H₄O₄ groups"}, {"frequency_cm-1": 1008, "symmetry": "Au (∥ b)", "relative_intensity": 0, "raman_active": false, "kinetic_energy": "H 71%, C 29%", "motion": "bends C₈H₄O₄ groups"}, {"frequency_cm-1": 1009, "symmetry": "Ag", "relative_intensity": null, "raman_active": true, "kinetic_energy": "H 75%, C 25%", "motion": "bends C₈H₄O₄ groups"}, {"frequency_cm-1": 1011, "symmetry": "Bg", "relative_intensity": null, "raman_active": true, "kinetic_energy": "H 76%, C 24%", "motion": "bends C₈H₄O₄ groups"}, {"frequency_cm-1": 1030, "symmetry": "Au (∥ b)", "relative_intensity": 0, "raman_active": false, "kinetic_energy": "C 67%, H 33%", "motion": "bends C₈H₄O₄ groups"}, {"frequency_cm-1": 1031, "symmetry": "Bu (⊥ b)", "relative_intensity": 2, "raman_active": false, "kinetic_energy": "C 68%, H 32%", "motion": "bends C₈H₄O₄ groups"}, {"frequency_cm-1": 1125, "symmetry": "Au (∥ b)", "relative_intensity": 0, "raman_active": false, "kinetic_energy": "H 76%, C 23%", "motion": "bends C₈H₄O₄ groups"}, {"frequency_cm-1": 1127, "symmetry": "Bu (⊥ b)", "relative_intensity": 0, "raman_active": false, "kinetic_energy": "H 77%, C 23%", "motion": "bends C₈H₄O₄ groups"}, {"frequency_cm-1": 1151, "symmetry": "Ag", "relative_intensity": null, "raman_active": true, "kinetic_energy": "C 58%, H 25%, O 17%", "motion": "stretches C–C"}, {"frequency_cm-1": 1153, "symmetry": "Bg", "relative_intensity": null, "raman_active": true, "kinetic_energy": "C 60%, H 23%, O 17%", "motion": "stretches C–C"}, {"frequency_cm-1": 1170, "symmetry": "Au (∥ b)", "relative_intensity": 0, "raman_active": false, "kinetic_energy": "C 53%, H 27%, O 20%"}, {"frequency_cm-1": 1172, "symmetry": "Bu (⊥ b)", "relative_intensity": 0, "raman_active": false, "kinetic_energy": "C 53%, H 27%, O 20%"}, {"frequency_cm-1": 1192, "symmetry": "Bg", "relative_intensity": null, "raman_active": true, "kinetic_energy": "H 68%, C 26%", "motion": "bends C₈H₄O₄ groups"}, {"frequency_cm-1": 1198, "symmetry": "Ag", "relative_intensity": null, "raman_active": true, "kinetic_energy": "H 66%, C 30%", "motion": "bends C₈H₄O₄ groups"}, {"frequency_cm-1": 1314, "symmetry": "Ag", "relative_intensity": null, "raman_active": true, "kinetic_energy": "H 76%, C 23%", "motion": "bends C₈H₄O₄ groups"}, {"frequency_cm-1": 1315, "symmetry": "Bg", "relative_intensity": null, "raman_active": true, "kinetic_energy": "H 76%, C 23%", "motion": "bends C₈H₄O₄ groups"}, {"frequency_cm-1": 1370, "symmetry": "Au (∥ b)", "relative_intensity": 3, "raman_active": false, "kinetic_energy": "C 97%", "motion": "stretches C–C antisymmetrically"}, {"frequency_cm-1": 1375, "symmetry": "Bu (⊥ b)", "relative_intensity": 9, "raman_active": false, "kinetic_energy": "C 95%", "motion": "stretches C–C antisymmetrically"}, {"frequency_cm-1": 1382, "symmetry": "Au (∥ b)", "relative_intensity": 6, "raman_active": false, "kinetic_energy": "C 66%, O 30%", "motion": "stretches C–O symmetrically"}, {"frequency_cm-1": 1387, "symmetry": "Bu (⊥ b)", "relative_intensity": 97, "raman_active": false, "kinetic_energy": "C 67%, O 29%", "motion": "stretches C–O symmetrically"}, {"frequency_cm-1": 1419, "symmetry": "Bu (⊥ b)", "relative_intensity": 0, "raman_active": false, "kinetic_energy": "C 73%, H 25%", "motion": "stretches C–C"}, {"frequency_cm-1": 1422, "symmetry": "Au (∥ b)", "relative_intensity": 0, "raman_active": false, "kinetic_energy": "C 73%, H 25%", "motion": "stretches C–C"}, {"frequency_cm-1": 1425, "symmetry": "Bg", "relative_intensity": null, "raman_active": true, "kinetic_energy": "C 71%, O 29%", "motion": "stretches C–O symmetrically"}, {"frequency_cm-1": 1449, "symmetry": "Ag", "relative_intensity": null, "raman_active": true, "kinetic_energy": "C 70%, O 30%", "motion": "stretches C–O symmetrically"}, {"frequency_cm-1": 1510, "symmetry": "Ag", "relative_intensity": null, "raman_active": true, "kinetic_energy": "C 72%, O 25%", "motion": "stretches C–O antisymmetrically"}, {"frequency_cm-1": 1520, "symmetry": "Bu (⊥ b)", "relative_intensity": 3, "raman_active": false, "kinetic_energy": "C 65%, H 35%", "motion": "stretches C–C"}, {"frequency_cm-1": 1522, "symmetry": "Au (∥ b)", "relative_intensity": 0, "raman_active": false, "kinetic_energy": "C 64%, H 36%", "motion": "stretches C–C"}, {"frequency_cm-1": 1535, "symmetry": "Bg", "relative_intensity": null, "raman_active": true, "kinetic_energy": "C 74%, O 25%", "motion": "stretches C–O antisymmetrically"}, {"frequency_cm-1": 1548, "symmetry": "Bu (⊥ b)", "relative_intensity": 29, "raman_active": false, "kinetic_energy": "C 74%, O 25%", "motion": "stretches C–O antisymmetrically"}, {"frequency_cm-1": 1571, "symmetry": "Au (∥ b)", "relative_intensity": 76, "raman_active": false, "kinetic_energy": "C 58%, O 22%, H 20%", "motion": "stretches C–O antisymmetrically"}, {"frequency_cm-1": 1609, "symmetry": "Ag", "relative_intensity": null, "raman_active": true, "kinetic_energy": "C 92%", "motion": "stretches C–C"}, {"frequency_cm-1": 1611, "symmetry": "Bg", "relative_intensity": null, "raman_active": true, "kinetic_energy": "C 92%", "motion": "stretches C–C"}, {"frequency_cm-1": 1636, "symmetry": "Ag", "relative_intensity": null, "raman_active": true, "kinetic_energy": "C 91%", "motion": "stretches C–C antisymmetrically"}, {"frequency_cm-1": 1637, "symmetry": "Bg", "relative_intensity": null, "raman_active": true, "kinetic_energy": "C 91%", "motion": "stretches C–C antisymmetrically"}, {"frequency_cm-1": 1667, "symmetry": "Au (∥ b)", "relative_intensity": 0, "raman_active": false, "kinetic_energy": "H 72%, C 16%", "motion": "bends H₂O groups"}, {"frequency_cm-1": 1681, "symmetry": "Ag", "relative_intensity": null, "raman_active": true, "kinetic_energy": "H 90%", "motion": "bends H₂O groups"}, {"frequency_cm-1": 3171, "symmetry": "Au (∥ b)", "relative_intensity": 0, "raman_active": false, "kinetic_energy": "H 92%", "motion": "stretches C–H"}, {"frequency_cm-1": 3172, "symmetry": "Bu (⊥ b)", "relative_intensity": 0, "raman_active": false, "kinetic_energy": "H 92%", "motion": "stretches C–H"}, {"frequency_cm-1": 3173, "symmetry": "Bg", "relative_intensity": null, "raman_active": true, "kinetic_energy": "H 92%", "motion": "stretches C–H"}, {"frequency_cm-1": 3174, "symmetry": "Ag", "relative_intensity": null, "raman_active": true, "kinetic_energy": "H 92%", "motion": "stretches C–H"}, {"frequency_cm-1": 3189, "symmetry": "Au (∥ b)", "relative_intensity": 0, "raman_active": false, "kinetic_energy": "H 91%", "motion": "stretches C–H"}, {"frequency_cm-1": 3189, "symmetry": "Bu (⊥ b)", "relative_intensity": 0, "raman_active": false, "kinetic_energy": "H 92%", "motion": "stretches C–H"}, {"frequency_cm-1": 3191, "symmetry": "Ag", "relative_intensity": null, "raman_active": true, "kinetic_energy": "H 91%", "motion": "stretches C–H"}, {"frequency_cm-1": 3191, "symmetry": "Bg", "relative_intensity": null, "raman_active": true, "kinetic_energy": "H 91%", "motion": "stretches C–H"}, {"frequency_cm-1": 3294, "symmetry": "Bu (⊥ b)", "relative_intensity": 100, "raman_active": false, "kinetic_energy": "H 92%", "motion": "stretches O–H antisymmetrically"}, {"frequency_cm-1": 3299, "symmetry": "Bg", "relative_intensity": null, "raman_active": true, "kinetic_energy": "H 92%", "motion": "stretches O–H antisymmetrically"}, {"frequency_cm-1": 3312, "symmetry": "Ag", "relative_intensity": null, "raman_active": true, "kinetic_energy": "H 96%", "motion": "stretches O–H symmetrically"}, {"frequency_cm-1": 3330, "symmetry": "Au (∥ b)", "relative_intensity": 98, "raman_active": false, "kinetic_energy": "H 96%", "motion": "stretches O–H symmetrically"}]}, "ground_state": {"method": "r²SCAN+rVV10", "program": "dft", "energy_above_hull_meV_per_atom": 148, "magnetic_order": "none"}, "notes_on_the_results": {"notes": ["The second strongest line, at 3330 cm⁻¹, is 98% as strong as the strongest, so a small error could make them change places.", "The Born charges, as means over directions and each element's atoms, are 2.46 for Zn, 0.32 for H, 0.40 for C and −1.51 for O. A line's dipole needn't follow from the mean Born charges, since their principal values run from 0.00 to 1.52 for H, from −0.93 to 3.16 for C and from −2.72 to −0.57 for O.", "The lowest vibration at Γ, at 21 cm⁻¹, is too near zero to tell whether the crystal would distort."]}, "run_times": {"this_property": ["r²SCAN+rVV10 finite-difference Γ-point phonons with their ground state (40 atoms, 24 k-points): 4.5 min on 16 vCPUs (Intel Xeon).", "r²SCAN DFPT permittivity and Born charges with their ground state (40 atoms, 24 k-points, further k-points of its own for the field's response): 11 s on 16 vCPUs (AMD EPYC).", "Together these used 74 vCPU-minutes."]}}